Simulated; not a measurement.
{"formula": "Sc3In", "space_group": "Pm-3m", "property": "surface energy and work function", "of": {"face": "(1 1 0)", "termination": "half a plane of ScIn, with 2 Sc at 1.60 Å beneath it as cut"}, "method": {"name": "r²SCAN on a slab", "program": "dft", "known_error": "In our r²SCAN tests on four faces of Fe and Ni, work functions were 0.25 to 1.0 eV too low, and Fe's mean surface energy matched measurement; other magnets' are untested."}, "notes": ["Those differ slightly, which adds to the error of any difference between the runs, and can by itself fail a check.", "The slab was started in the crystal's magnetic order, and no other was tried at the face.", "The surface stress is rough: in our test on one face of a metal, it went from 0.8 to 1.9 N/m with the mesh and the thickness.", "The moments are sizes, for each element's outermost atoms, however deep those lie. Each is within a sphere whose radius is about 0.4 of its atom's shortest bond, so a change in that bond at the face changes the value by that alone.", "The cut leaves half of one plane on each side, and a face that ends in a whole plane can have very different values.", "The cut breaks 20.7 Sc–In (3.20 Å) and 20.7 Sc–Sc (3.20 Å) bonds per nm², for the two new faces together.", "The slab is bare and stoichiometric. A learned potential (PET-OMat) chose its cut and starting positions, from which r²SCAN relaxed it. A reconstruction may have been missed, and no other thickness was tried.", "The remaining notes are on the crystal's structure and ground state.", "A real form can lie above another if it is made at high pressure or temperature. DFT can also misrank two forms, as r²SCAN puts rutile above anatase, and hcp Co above bcc.", "r²SCAN can give a metal moments that are too large, or that the real one lacks, and can choose the wrong order."], "values": {"surface_energy_J_per_m2": 1.43, "work_function_eV": 3.7, "tensile_surface_stress_averaged_over_directions_N_per_m": 1.5, "outer_atoms_move_out_from_slab_middle_A": {"Sc": -0.14, "In": -0.22}, "moment_within_spheres_of_topmost_atoms_μB": {"Sc": 0.04}, "their_moment_within_spheres_in_the_crystal_μB": {"Sc": 0.48}}, "structure": {"cell": {"a": 4.525}, "sites": [["Sc", "3c", 0, 0.5, 0.5], ["In", "1a", 0, 0, 0]], "relaxed_in": "r²SCAN", "starting_structure": "a calculated one from the Materials Project", "slab": {"atoms": 32, "thickness_A": 12.8, "surface_cell": {"a": 6.4, "b": 9.05, "gamma": 90.0}}}, "ground_state": {"method": "r²SCAN", "program": "dft", "energy_above_hull_meV_per_atom": 17, "magnetic_order": "ferromagnetic"}, "notes_on_the_results": {"notes": ["Another cut of this face gives 1.46 J/m², as the mean of its two sides.", "The remaining notes are on the crystal's structure and ground state.", "The crystal lies 17 meV per atom above another structure of this formula, a measured one (COD 2310365) in space group P6_3/mmc."]}, "run_times": {"this_property": ["The learned potential PET-OMat, first guess at the structure, which DFT may not use (4 atoms): 8 s on 4 vCPUs (AMD EPYC).", "The learned potential PET-OMat, screening and relaxations of candidate slabs, 3 runs (at most 96 atoms): from 13 s (1 face) to 78 s (9 faces) on 16 vCPUs (AMD EPYC), summing to 1.8 min.", "r²SCAN relaxation in a fixed cell (12 atoms, 64 k-points, spin-polarised, cell with vacuum, 4 steps): 78 s on 4 vCPUs (Intel Xeon 6975P-C).", "r²SCAN relaxation in a fixed cell (32 atoms, 24 k-points, spin-polarised, cell with vacuum, 4 steps): 1.9 min on 16 vCPUs (AMD EPYC).", "r²SCAN single point, 4 runs (spin-polarised): from 38 s (4 atoms, 2,160 k-points) to 4.7 min (8 atoms, 1,134 k-points) on 4 vCPUs, summing to 7.0 min.", "r²SCAN single point (32 atoms, 54 k-points, spin-polarised, cell with vacuum): 7 s on one H100 GPU.", "r²SCAN single point (16 atoms, 81 k-points, spin-polarised, cell with vacuum): 26 s on 16 vCPUs (Intel Xeon).", "r²SCAN relaxation in a fixed cell (16 atoms, 48 k-points, spin-polarised, cell with vacuum, 4 steps): 5.5 min on 4 vCPUs (Intel Xeon Platinum 8259CL).", "r²SCAN single point, 2 runs (spin-polarised): 84 s (4 atoms, 2,268 k-points) and 4.7 min (16 atoms, 108 k-points, cell with vacuum) on 4 vCPUs (Intel Xeon).", "r²SCAN relaxation in a fixed cell (16 atoms, 36 k-points, spin-polarised, cell with vacuum, 4 steps): 71 s on 16 vCPUs (AMD EPYC).", "Together these used 2.8 vCPU-hours and 7 s of an H100.", "These runs were for 4 cuts of its faces together."]}}